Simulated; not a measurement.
{"formula": "Sr2YPaP4", "space_group": "P2/m", "property": "effective masses", "method": {"name": "r²SCAN+rVV10 without spin–orbit coupling or phonons, as the bare bands' conductivity masses, averaged over each edge's carriers at 300 K", "program": "The DFT code and BoltzTraP2 26.3.1", "known_error": "We have no test on f bands, whose masses depend strongly on the functional."}, "notes": ["A carrier's mass is the harmonic mean over directions.", "The distance to the next band is the least at one k-point, among the states within 0.1 eV of the edge.", "In reality an actinide's 5f bands are much changed by spin–orbit coupling and by correlation, which are left out, so the figures for any edge that is made of them are only a rough guide.", "Coordinates of k are in the reciprocal axes of the conventional cell.", "The remaining notes are on the crystal's structure and ground state.", "Few compounds of Pa have been made, so a missing competing phase is likelier than usual."], "caution": "The crystal's structure or ground state is in some doubt; see the notes after the results.", "values": {"electron_mass_mₑ": 0.41, "electron_masses_by_direction_mₑ": {"at 3° from [101]": 0.28, "along b": 0.32, "at 4° from [10−1]": 1.6}, "electron_density_of_states_mass_mₑ": 0.51, "effective_density_of_conduction_states_at_300_K_per_cm3": 9.2e+18, "conduction_bottom_at": "Γ", "distance_to_the_next_conduction_band_eV": 0.04, "hole_mass_mₑ": 0.51, "hole_masses_by_direction_mₑ": {"at 11° from [101]": 0.26, "along b": 0.62, "at 9° from [10−1]": 2.4}, "hole_density_of_states_mass_mₑ": 0.71, "effective_density_of_valence_states_at_300_K_per_cm3": 1.5e+19, "valence_top_at": "zone-boundary point k = (0.5, 0, −0.5)", "distance_to_the_next_valence_band_eV": 0.06}, "structure": {"cell": {"a": 7.118, "b": 4.158, "c": 7.325, "beta": 108.92}, "sites": [["Sr", "1a", 0, 0, 0], ["Sr", "1e", 0.5, 0.5, 0], ["Y", "1f", 0, 0.5, 0.5], ["Pa", "1g", 0.5, 0, 0.5], ["P", "2m", 0.2502, 0, 0.7182], ["P", "2n", 0.2687, 0.5, 0.284]], "relaxed_in": "r²SCAN+rVV10", "starting_structure": "a calculated one from the Alexandria database"}, "ground_state": {"method": "r²SCAN+rVV10", "program": "dft", "energy_above_hull_meV_per_atom": 8, "magnetic_order": "none"}, "notes_on_the_results": {"notes": ["The remaining notes are on the crystal's structure and ground state.", "At its size, the gap in r²SCAN+rVV10 is typically 20 to 40% too narrow, by our tests, and can be under half the real one."]}, "run_times": {"this_property": ["r²SCAN+rVV10 single point with band energies, 5 runs (8 atoms, 120 k-points): from 8 s to 13 s (both of those: bands at 320 k-points) on 16 vCPUs, summing to 53 s.", "BoltzTraP2, band interpolation and Boltzmann transport (8 atoms, 5 bands, 587 irreducible k-points): 5 s on 4 vCPUs (Intel Xeon).", "Together these used 14 vCPU-minutes."]}}